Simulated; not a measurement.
{"fragment": "cyclo[C(CH3)(SiI)CHCHCHCH]", "formula": "SiC6H7I", "face": "PtSi(011)", "about": "Part of a network of reactions for the thermal atomic layer deposition of PtSi on itself. The slab was cut from the crystal at rev-vdW-DF2's lattice (a = 5.657, b = 3.626, c = 5.967 Å), and is 8.2 Å thick, with its lowest 50% of atoms held and Si outermost. In rev-vdW-DF2 it had the lowest surface energy of 37 endings of 9 low-index faces that aren't polar, each in its smallest cell, at chemical potentials midway between those of the film's equilibria with its two neighbouring solids. In rev-vdW-DF2's tests of this slab with Cl, CO and an adatom, a finer k-mesh than the energies' moved an energy of adsorption by up to 0.02 eV (1.4%), and more held layers by 0.11 eV (9.7%), where the percentages are of those energies' mean size.", "method": "Plane-wave PAW DFT. rev-vdW-DF2 made the structures and vibrations, from starts that learned potentials proposed, and r²SCAN+rVV10, optB88-vdW and RPBE are single points on those structures. optB88-vdW is close kin to rev-vdW-DF2, so their agreement shows little, and RPBE has no dispersion, so it binds large fragments too weakly. A star marks what is adsorbed. Each fragment is alone in its cell on a clean face, where a film that grows is crowded and rough. Energies are electronic, with no zero-point energy unless they say so. The slab is Pt48Si48, with its lowest 48 atoms held, in a cell of 1.58 nm² by 25 Å, with a dipole correction. Its k-mesh is 2×2 shifted for structures and 2×2 shifted for energies, which are extrapolated from a Gaussian smearing of 0.2 eV. Each energy had a search for lower electronic states. rev-vdW-DF2's also tested for a magnet, and the other methods have spin only where it found one. Free molecules and solids were relaxed in rev-vdW-DF2 too, in cells and meshes of their own, and each method has one cutoff for them and the slab. Atoms count as bonded within 1.22 times the sum of their covalent radii plus 0.1 Å, and hollows of different stacking aren't told apart. Wavenumbers are with the slab held still, so by the reduced mass the stretch of a bond to one of its atoms is too low, by up to about half where that atom is much the lighter.", "search": "The learned potential PET-MAD relaxed 112 starts, which were made by docking it at random sites. It then tried 96 changes to the lowest. Another learned potential relaxed 144 more starts. DFT relaxed 4 of the proposed structures.", "known_errors": ["Against 9 binding energies of H, O and small molecules on Ru, Rh and Ir, derived from measurements, the mean absolute error was 0.33 eV (29% of the mean size) in rev-vdW-DF2, 0.49 (43%) in r²SCAN+rVV10, 0.33 (29%) in optB88-vdW and 0.29 (25%) in RPBE. In rev-vdW-DF2, all of them were too strong. RPBE's error is mostly that of NH₃ and two alkanes, which it binds too weakly or not at all. In rev-vdW-DF2, 7 differences between them of over 0.2 eV (0.61 on average) were 25% off, and 100% had the right sign. So rev-vdW-DF2 missed our pass mark (0.2 eV and 25%, with differences under 50% off and 85% right in sign). Trends between faces are barely tested. No measured case had a halogen, a precursor or a large ligand, or was on Mo or a compound.", "A random 75 early fragments were searched again, about three times as hard and from another seed. In rev-vdW-DF2 that found a state over 0.1 eV lower (3% of a mean formation energy) in 6 of them, by at most 0.8 eV. The larger ones among them had had about 50 to 65 starts on PET-MAD, where later ones have 112."], "first_starts_that_became_something_else_on_PET-MAD": {"[CH3][C]12[CH][CH][CH][CH]1[Si]2[I]*": 18, "cyclo[C(CH3)(Si)CHCHCHCH]* + I*": 9, "cyclo[C(CH3)CH(SiI)CHCHCH]*": 6, "[CH3][C]1[CH][CH][CH]2[CH]1[Si]2[I]*": 4, "others": 4}, "formation_energy_eV": {"reaction": "6 CH4(g) + SiH4(g) + HI(g) → cyclo[C(CH3)(SiI)CHCHCHCH]* + 11 H2(g)", "rev-vdW-DF2": 3.79, "r²SCAN+rVV10": 4.35, "optB88-vdW": 3.87, "RPBE": 6.41, "range": "2.62 eV, 57% of their mean size (0.56 eV without RPBE)", "signs": "agree"}, "in_rev-vdW-DF2": {"bonded": "Si to 2 Pt; I to 1 Si; C to 1 Si (×2)", "bonds_to_the_slab_Å": {"Si6–Pt(s)": [2.4, 2.42], "I7–Si(s)": [2.75], "C8–Si(s)": [1.98], "C14–Si(s)": [1.95]}, "own_bonds_Å": {"C1–C5": 1.53, "C5–Si6": 1.95, "Si6–I7": 2.74, "C5–C8": 1.58, "C8–C10": 1.5, "C10–C12": 1.35, "C5–C14": 1.57, "C12–C14": 1.51}, "bader_charge_e": -0.57, "bader_charges_e": {"C1": 0.02, "C5": -0.57, "Si6": 1.39, "I7": -0.33, "C8": -0.56, "C10": -0.05, "C12": -0.05, "C14": -0.6}, "work_function_eV": {"clean": 5.07, "with_it": 4.41}, "d_band_centre_of_the_bonded_atoms_when_clean_eV": -3.4, "largest_move_of_a_slab_atom_Å": 0.3, "poses_and_their_eV_above_it_on_the_structures_mesh": [["Si to 2 Pt; I to 1 Si; C to 1 Si (×2)", 0.0], ["Si to 2 Pt and 1 Si; I to 1 Si; C to 1 Si (×2)", 0.07], ["Si to 1 Pt and 1 Si; C to 1 Si (×2)", 0.19], ["Si to 2 Pt and 1 Si; I to 1 Si; C to 1 Si (×2)", 0.28]], "structure_Å": "C1 0.00 0.00 3.60; H2 -1.07 -0.17 3.80; H3 0.58 -0.70 4.22; H4 0.25 1.02 3.91; C5 0.33 -0.23 2.12; Si6 -0.80 0.78 0.90; I7 -0.95 3.15 2.26; C8 1.88 0.00 1.88; H9 2.26 0.82 2.52; C10 2.44 -1.36 2.19; H11 3.50 -1.53 2.37; C12 1.50 -2.32 2.13; H13 1.68 -3.39 2.24; C14 0.14 -1.75 1.79; H15 -0.70 -2.20 2.35; Pt(s) 0.20 0.16 -1.20; Pt(s) -2.61 1.11 -0.67; Si(s) -2.35 3.47 -0.08; Si(s) 2.37 0.39 0.00; Si(s) -0.01 -2.14 -0.11"}, "run_times": ["a search for a fragment's poses with the learned potential PET-MAD (111 atoms): 684 s on 16 vCPUs (AMD EPYC).", "relaxations with a learned potential, and not DFT (111 atoms): 51 s on one shared H100.", "rev-vdW-DF2 relaxation of a slab, 5 runs (96 to 111 atoms): 43 to 336 s each on 16 vCPUs (AMD EPYC, Intel Xeon).", "rev-vdW-DF2 single point on a slab, with a search for lower electronic states, 4 runs (96 to 111 atoms): 25 to 798 s each on 16 vCPUs (AMD EPYC, Intel Xeon).", "r²SCAN+rVV10 single point on a slab, with a search for lower electronic states, 2 runs (96 to 111 atoms): 137 to 320 s each on 16 vCPUs (AMD EPYC, Intel Xeon).", "optB88-vdW single point on a slab, with a search for lower electronic states, 2 runs (96 to 111 atoms): 42 to 131 s each on 16 vCPUs (AMD EPYC, Intel Xeon).", "RPBE single point on a slab, with a search for lower electronic states, 2 runs (96 to 111 atoms): 25 to 45 s each on 16 vCPUs (AMD EPYC, Intel Xeon).", "rev-vdW-DF2 force constants of an adsorbate by finite differences in the DFT code, 3 runs (111 atoms): 737 to 1,041 s each on 16 vCPUs (AMD EPYC, Intel Xeon)."]}